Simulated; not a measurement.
{"formula": "Ba2OBrF", "space_group": "P3m1", "property": "spin–orbit splittings at the band edges", "method": {"name": "r²SCAN with spin–orbit coupling", "program": "dft", "known_error": "In our tests on 11 semiconductors with no atom heavier than tellurium, r²SCAN's split-off energies were typically 5% under the measured ones (in Carrier and Wei, arXiv:cond-mat/0403409), while its gaps are usually too narrow, and its spin splittings have had only one test against measurement (Sakano et al., arXiv:1205.3005)."}, "notes": ["The bands, and so the gap, were made self-consistent with spin–orbit coupling, with no atom moved.", "Coordinates of k are in the reciprocal axes of the conventional cell.", "The remaining notes are on the crystal's structure and ground state.", "The gap in r²SCAN+rVV10 is typically 20 to 30% too narrow, by our tests."], "structure": {"cell": {"a": 4.383, "c": 7.82}, "sites": [["Ba", "1a", 0, 0, 0], ["Ba", "1b", "1/3", "2/3", 0.4055], ["O", "1a", 0, 0, 0.3117], ["Br", "1c", "2/3", "1/3", 0.7131], ["F", "1b", "1/3", "2/3", 0.0585]], "relaxed_in": "r²SCAN+rVV10", "starting_structure": "a calculated one from the Alexandria database"}, "values": {"r²SCAN_gap_without_the_coupling_eV": 3.68, "r²SCAN_gap_with_the_coupling_eV": 3.66, "valence_top_at": "near k = (0.26, 0.26, 0.5)", "conduction_bottom_at": "Γ", "valence_spin_splitting_meV": 63, "conduction_spin_splitting_meV": 0, "conduction_spin_splitting_coefficient_α_eV_Å": "under 0.05"}, "ground_state": {"method": "r²SCAN+rVV10", "program": "dft", "energy_above_hull_meV_per_atom": 15, "magnetic_order": "none"}, "notes_on_the_results": {"notes": ["Without the coupling, neither edge is a threefold level that lies clear of the other bands, so no split-off energy is given.", "Spins at the valence edge: the band's two branches lie 63 meV apart. The edge is a valley away from the k-points at which time reversal makes them meet, so it has no linear coefficient. Of such points the band comes nearest to the edge at M, 10 meV lower, near which its branches part by 2αk, with α of 0.07 eV Å along [0 1 0], under 0.05 roughly along [3 2 −1], and next to nothing at right angles to both.", "Spins at the conduction edge: the band's two branches lie within 1 meV of each other. Near Γ they have no splitting that is linear in k, or one with a coefficient under 0.05 eV Å. The fit gives about 0.033, which is too small to be resolved here.", "The remaining notes are on the crystal's structure and ground state.", "The crystal lies 15 meV per atom above another structure of this formula, one from OQMD in space group Cmme."]}, "run_times": {"this_property": ["r²SCAN single point, 2 runs (5 atoms): 5 s (81 k-points) and 13 s (375 k-points) on 4 vCPUs (Intel Xeon).", "r²SCAN single point with band energies, 2 runs (5 atoms, 81 k-points): 8 s (bands at 43 k-points) and 11 s (bands at 69 k-points) on 4 vCPUs (Intel Xeon).", "r²SCAN+SOC single point with band energies (5 atoms, 81 k-points, with a search for the band edges over many further k-points): 9 s on 16 vCPUs (AMD EPYC).", "Together these used 4.9 vCPU-minutes."]}}